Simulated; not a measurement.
{"formula": "K2CuSbCl6", "space_group": "P1", "property": "effective masses", "method": {"name": "r²SCAN+rVV10 without spin–orbit coupling or phonons, as the bare bands' conductivity masses, averaged over each edge's carriers at 300 K", "program": "The DFT code and BoltzTraP2 26.3.1", "known_error": "We have no test on bands as narrow as its holes', whose masses depend strongly on the functional, and whose real carriers often hop as small polarons, while in our tests the electrons' masses of 12 semiconductors were 8% off HSE06's."}, "notes": ["A carrier's mass is the harmonic mean over directions.", "The distance to the next band is the least at one k-point, among the states within 0.1 eV of the edge.", "Spin–orbit coupling on its heavy atoms can change the masses markedly.", "Coordinates of k are in the reciprocal axes of the conventional cell.", "The remaining notes are on the crystal's structure and ground state.", "r²SCAN binds monovalent Cu in halides too weakly against divalent Cu and the metal, by 0.3 to 0.5 eV for each Cu atom in our tests against measurement. So it makes the real CuCl, CuBr and CuI unstable, and halides with less Cu too stable.", "r²SCAN+rVV10 puts Cu's and Ag's filled d levels too high, so such a compound's gap is typically 1 to 2 eV too narrow, and can close.", "With spin–orbit coupling a gap in r²SCAN+rVV10 is usually too narrow, so it needn't be nearer the real one than the gap without."], "caution": "Some of these results are doubtful; see the notes after them.", "values": {"electron_mass_mₑ": 0.88, "electron_masses_by_direction_mₑ": {"at 10° from [101]": 0.39, "at 9° from the normal to the ac plane": 1.8, "at 19° from [10−1]": 3.6}, "electron_density_of_states_mass_mₑ": 2.0, "effective_density_of_conduction_states_at_300_K_per_cm3": 7e+19, "conduction_bottom_at": "zone-boundary point k = (0.5, 0, 0)", "distance_to_the_next_conduction_band_eV": 0.51, "hole_mass_mₑ": 3.4, "hole_masses_by_direction_mₑ": {"at 9° from [101]": 1.5, "at 21° from [10−1]": 9.4, "at 17° from the normal to the ac plane": 9.5}, "hole_density_of_states_mass_mₑ": 5.4, "effective_density_of_valence_states_at_300_K_per_cm3": 3.1e+20, "valence_top_at": "near k = (0.01, −0.34, 0.55)", "distance_to_the_next_valence_band_eV": 0.11}, "structure": {"cell": {"a": 6.57, "b": 7.446, "c": 7.366, "alpha": 120.31, "beta": 100.22, "gamma": 105.48}, "sites": [["K", "1a", 0, 0, 0], ["K", "1a", 0.3607, 0.8225, 0.4607], ["Cu", "1a", 0.771, 0.5773, 0.2369], ["Sb", "1a", 0.1763, 0.4071, 0.7127], ["Cl", "1a", 0.4073, 0.2629, 0.4821], ["Cl", "1a", 0.3941, 0.3792, 0.0359], ["Cl", "1a", 0.4488, 0.8164, 0.9053], ["Cl", "1a", 0.8754, 0.9438, 0.5415], ["Cl", "1a", 0.9397, 0.4133, 0.3776], ["Cl", "1a", 0.9535, 0.5895, 1.0029]], "relaxed_in": "r²SCAN+rVV10", "starting_structure": "a calculated one from the Alexandria database"}, "ground_state": {"method": "r²SCAN+rVV10", "program": "dft", "energy_above_hull_meV_per_atom": 38, "magnetic_order": "none"}, "notes_on_the_results": {"notes": ["HSE06 puts the conduction bottom at zone-boundary point k = (0.5, −0.5, 0), so the electrons' masses may differ from these."]}, "run_times": {"this_property": ["r²SCAN+rVV10 single point with band energies, 5 runs (10 atoms, 36 k-points): from 18 s (bands at 270 k-points) to 42 s (bands at 305 k-points) on 16 vCPUs (Intel Xeon), summing to 2.3 min.", "r²SCAN+rVV10 single point with band energies (10 atoms, 36 k-points, bands at 1 k-point): 21 s on 4 vCPUs (Intel Xeon).", "BoltzTraP2, band interpolation and Boltzmann transport (10 atoms, 4 bands, 645 irreducible k-points): 8 s on 4 vCPUs (AMD EPYC).", "Together these used 39 vCPU-minutes."]}}